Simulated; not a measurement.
{"formula": "Ag2SiF6", "space_group": "C2/m", "property": "lattice thermal conductivity", "of": {"temperature_K": 300}, "method": {"name": "the phonons' Boltzmann equation by relaxation times, with three-phonon and isotope scattering, and wave-like tunnelling between branches, on forces from r²SCAN", "program": "The DFT code and phono3py 4.13, with our own scripts for the force constants", "known_error": "In our tests near 300 K, some in PBEsol, crystals that were too anharmonic for this method or had imaginary modes came out at 0.3 to 4 times the measured value."}, "notes": ["The crystal is taken as perfectly ordered, and any mixing of its elements on one kind of site, as in a solid solution, would usually lower the conductivity, and greatly if their masses differ widely.", "An element's sites are numbered in the order in which the structure lists them.", "Wavevectors q are in the reciprocal axes of the conventional cell.", "The remaining notes are on the crystal's structure and ground state.", "r²SCAN puts Cu's and Ag's filled d levels too high, so such a compound's gap is typically 1 to 2 eV too narrow, and can close."], "caution": "Some of these results are doubtful; see the notes after them.", "values": {"conductivity_W_per_m_K": null}, "structure": {"cell": {"a": 9.437, "b": 5.348, "c": 5.894, "beta": 128.36}, "sites": [["Ag", "4i", 0.222, 0, 0.7162], ["Si", "2a", 0, 0, 0], ["F", "4i", 0.219, 0, 0.3042], ["F", "8j", 0.048, 0.2238, 0.8531]], "relaxed_in": "r²SCAN", "starting_structure": "a calculated one from the Alexandria database"}, "ground_state": {"method": "r²SCAN", "program": "dft", "energy_above_hull_meV_per_atom": 0, "magnetic_order": "none"}, "notes_on_the_results": {"notes": ["The conductivity isn't settled, since the fitted force constants give imaginary phonons, among them a long sound wave of 2i cm⁻¹ at q = (0, 1/11, 0) (in the Brillouin zone of C2/m), moving the atoms mostly along c, with 60% of its kinetic energy on Ag and 32% on F (21% on F2 and 11% on F1), which may be the fit's error or a real instability.", "With the imaginary modes simply left out, phono3py gives 0.61 W/(m K) at 300 K, as a mean over directions, with principal values from 0.52 to 0.70. That is by relaxation times and tunnelling, and without four-phonon scattering. It may be far off, and counts as no value. In our test in DFT, five real crystals with modes of up to 110i cm⁻¹ came out at 0.3 to 1.9 times their measured conductivities.", "A separate calculation of its harmonic spectrum, by frozen waves, found no imaginary mode at its own wavevectors.", "The remaining notes are on the crystal's structure and ground state.", "The crystal's relaxation began in space group P2_1/c with 18 atoms in the primitive cell, and ended within 0.03 Å of the higher symmetry of space group C2/m."]}, "run_times": {"this_property": ["Drawing of randomly displaced supercells: 1 s on 4 vCPUs (AMD EPYC).", "r²SCAN single point, 160 runs: from 7 s (27 atoms, 9 k-points) to 25 s (45 atoms, 9 k-points) on 4 vCPUs, summing to 41 min.", "r²SCAN single point, 2 runs (45 atoms, 12 k-points): 10 to 11 s each on 16 vCPUs (AMD EPYC).", "r²SCAN DFPT permittivity and Born charges with their ground state (9 atoms, 75 k-points, further k-points of its own for the field's response): 17 s on 16 vCPUs (AMD EPYC).", "phono3py, harmonic phonons, after a fit of force constants to given forces (9 atoms, 990 q-points): 33 s on 16 vCPUs (AMD EPYC).", "phono3py, phonon Boltzmann transport by relaxation times with three-phonon scattering, after a fit of force constants to given forces (9 atoms, 990 q-points): 2.4 min on 16 vCPUs (AMD EPYC).", "Together these used 3.7 vCPU-hours."]}}